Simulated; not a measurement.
{"formula": "CuV2S4", "space_group": "Fd-3m", "property": "sound and Debye temperature", "units": {"longitudinal speed of sound": "km/s", "transverse speed of sound": "km/s", "Debye temperature": "K"}, "notes": ["The starting structure is a calculated one from the Materials Project, with 14 atoms in the primitive cell.", "Each ground state has the lowest of a few collinear magnetic orders, which needn't be the real crystal's.", "A method without structure_from relaxed the crystal itself. Its time sums all of its runs on this crystal, with any search of magnetic orders. A method with structure_from starts from that ground state, whose runs its time leaves out, and so does one with relaxed_again_from, which then relaxes the crystal by its own method. Runs on elements and free atoms, which many crystals share, are mostly left out too. Machines differ, so like runs' times can differ severalfold. K-points are counted before symmetry."], "notes_on_several_methods": [{"methods": "all", "note": "The ground state's runs didn't search the filling of the open d or f shell, so a state of lower energy, perhaps with a gap, may have been missed."}], "calculated": {"the local density approximation": [{"method": "LDA, from the elastic constants", "program": "our DFT code", "structure_from": "LDA", "calculation": "Christoffel's equation for sound", "magnetic_order_of_its_ground_state": "antiferromagnetic, undecided", "caution": "Some of these results are doubtful; see the notes after them.", "values": {"longitudinal speed of sound": 6.28, "transverse speed of sound": 3.11, "Debye temperature": 417}, "vCPU_hours": 8.3, "longest_run": "Our DFT code, LDA relaxation in a fixed cell for the elastic constants (14 atoms, 10×10×10 k-mesh, spin-polarised, 6 steps): 13 min on 16 vCPUs (AMD EPYC)", "notes_on_the_results": {"notes": ["The constants are rough, as the moments change abruptly under strain."]}}], "GGAs": [{"method": "BLYP, from the elastic constants", "program": "our DFT code", "structure_from": "BLYP", "calculation": "Christoffel's equation for sound", "magnetic_order_of_its_ground_state": "antiferromagnetic, undecided", "values": {"longitudinal speed of sound": 5.71, "transverse speed of sound": 2.98, "Debye temperature": 378}, "vCPU_hours": 5.9, "longest_run": "Our DFT code, BLYP relaxation in a fixed cell for the elastic constants (14 atoms, 10×10×10 k-mesh, spin-polarised, 6 steps): 9.0 min on 16 vCPUs (AMD EPYC)"}, {"method": "PBE, from the elastic constants", "program": "our DFT code", "structure_from": "PBE", "calculation": "Christoffel's equation for sound", "magnetic_order_of_its_ground_state": "antiferromagnetic", "values": {"longitudinal speed of sound": 5.81, "transverse speed of sound": 2.88, "Debye temperature": 374}, "vCPU_hours": 6.7, "longest_run": "Our DFT code, PBE relaxation in a fixed cell for the elastic constants (14 atoms, 10×10×10 k-mesh, spin-polarised, 5 steps): 10 min on 16 vCPUs (AMD EPYC)"}, {"method": "PBEsol, from the elastic constants", "program": "our DFT code", "structure_from": "PBEsol", "calculation": "Christoffel's equation for sound", "magnetic_order_of_its_ground_state": "antiferromagnetic", "values": {"longitudinal speed of sound": 5.92, "transverse speed of sound": 2.88, "Debye temperature": 382}, "vCPU_hours": 8.9, "longest_run": "Our DFT code, PBEsol relaxation in a fixed cell for the elastic constants (14 atoms, 10×10×10 k-mesh, spin-polarised, 5 steps): 15 min on 16 vCPUs (Intel Xeon)"}, {"method": "revPBE, from the elastic constants", "program": "our DFT code", "structure_from": "revPBE", "calculation": "Christoffel's equation for sound", "magnetic_order_of_its_ground_state": "antiferromagnetic, undecided", "values": {"longitudinal speed of sound": 5.7, "transverse speed of sound": 2.86, "Debye temperature": 368}, "vCPU_hours": 8.2, "longest_run": "Our DFT code, revPBE relaxation in a fixed cell for the elastic constants (14 atoms, 10×10×10 k-mesh, spin-polarised, 7 steps): 10 min on 16 vCPUs (AMD EPYC)"}], "GGAs with dispersion forces": [{"method": "optB86b-vdW, from the elastic constants", "program": "VASP 6.6.1", "structure_from": "optB86b-vdW", "calculation": "Christoffel's equation for sound", "magnetic_order_of_its_ground_state": "antiferromagnetic", "values": {"longitudinal speed of sound": 5.85, "transverse speed of sound": 2.83, "Debye temperature": 371}}, {"method": "optB88-vdW, from the elastic constants", "program": "VASP 6.6.1", "structure_from": "optB88-vdW", "calculation": "Christoffel's equation for sound", "magnetic_order_of_its_ground_state": "antiferromagnetic", "values": {"longitudinal speed of sound": 5.86, "transverse speed of sound": 2.87, "Debye temperature": 373}}, {"method": "PBE+D3, from the elastic constants", "program": "our DFT code", "structure_from": "PBE+D3", "calculation": "Christoffel's equation for sound", "magnetic_order_of_its_ground_state": "antiferromagnetic", "values": {"longitudinal speed of sound": 5.86, "transverse speed of sound": 2.81, "Debye temperature": 371}, "vCPU_hours": 5.1, "longest_run": "Our DFT code, PBE+D3 relaxation in a fixed cell for the elastic constants (14 atoms, 10×10×10 k-mesh, spin-polarised, 5 steps): 7.5 min on 16 vCPUs (AMD EPYC)"}, {"method": "rev-vdW-DF2, from the elastic constants", "program": "VASP 6.6.1", "structure_from": "rev-vdW-DF2", "calculation": "Christoffel's equation for sound", "magnetic_order_of_its_ground_state": "antiferromagnetic", "values": {"longitudinal speed of sound": 5.83, "transverse speed of sound": 2.84, "Debye temperature": 372}}, {"method": "revPBE+D3, from the elastic constants", "program": "our DFT code", "structure_from": "revPBE+D3", "calculation": "Christoffel's equation for sound", "magnetic_order_of_its_ground_state": "antiferromagnetic, undecided", "values": {"longitudinal speed of sound": 5.84, "transverse speed of sound": 2.74, "Debye temperature": 364}, "vCPU_hours": 16, "longest_run": "Our DFT code, revPBE+D3 relaxation in a fixed cell for the elastic constants (14 atoms, 10×10×10 k-mesh, spin-polarised, 5 steps): 18 min on 16 vCPUs (Intel Xeon)"}, {"method": "rVV10, from the elastic constants", "program": "VASP 6.6.1", "structure_from": "rVV10", "calculation": "Christoffel's equation for sound", "magnetic_order_of_its_ground_state": "antiferromagnetic", "values": {"longitudinal speed of sound": 5.88, "transverse speed of sound": 2.91, "Debye temperature": 375}}, {"method": "vdW-DF-cx, from the elastic constants", "program": "VASP 6.6.1", "structure_from": "vdW-DF-cx", "calculation": "Christoffel's equation for sound", "magnetic_order_of_its_ground_state": "antiferromagnetic", "values": {"longitudinal speed of sound": 5.84, "transverse speed of sound": 2.8, "Debye temperature": 369}}, {"method": "vdW-DF3-opt2, from the elastic constants", "program": "VASP 6.6.1", "structure_from": "vdW-DF3-opt2", "calculation": "Christoffel's equation for sound", "magnetic_order_of_its_ground_state": "antiferromagnetic", "values": {"longitudinal speed of sound": 5.84, "transverse speed of sound": 2.84, "Debye temperature": 372}}], "meta-GGAs": [{"method": "OFR2, from the elastic constants", "program": "VASP 6.6.1", "structure_from": "OFR2", "calculation": "Christoffel's equation for sound", "magnetic_order_of_its_ground_state": "antiferromagnetic", "values": {"longitudinal speed of sound": 6.02, "transverse speed of sound": 2.93, "Debye temperature": 385}}, {"method": "revTPSS, from the elastic constants", "program": "VASP 6.6.1", "structure_from": "revTPSS", "calculation": "Christoffel's equation for sound", "magnetic_order_of_its_ground_state": "antiferromagnetic", "values": {"longitudinal speed of sound": 5.82, "transverse speed of sound": 2.78, "Debye temperature": 364}}]}, "without_a_value": [{"methods": ["small strains in HSE06, on HSE06 in our DFT code"], "why": "It ran, and gave no value of this that we count. Its report says: There are no reliable elastic constants in HSE06. By its stresses some strain costs next to nothing, or lowers the energy. That shows little in a magnet with next to no gap, since in our tests this calculation made 3 of 14 such crystals seem unstable, bcc Fe and fcc Ni among them."}, {"methods": ["small strains in HSE06, on HSE06+D3 in our DFT code"], "why": "It ran, and gave no value of this that we count. Its report says: There are no reliable elastic constants in HSE06+D3. By its stresses some strain costs next to nothing, or lowers the energy. That shows little in a magnet with next to no gap, since in our tests this calculation made 3 of 14 such crystals seem unstable, bcc Fe and fcc Ni among them."}, {"methods": ["small strains in a hybrid, on HSEsol in our DFT code", "small strains in a hybrid, on PBE0 in our DFT code", "small strains in a hybrid, on r²SCANh in our DFT code", "small strains in a hybrid, on r²SCAN0 in our DFT code"], "why": "It gave no result. The electrons did not reach self-consistency."}, {"methods": ["small strains in a hybrid, on B3LYP in our DFT code"], "why": "It ran, and gave no value of this that we count. Its report says: There are no reliable elastic constants in B3LYP. A strained cell lies 0.9 meV per atom lower than it would if its stress were linear in the strain, so the stresses give no reliable elastic constants. That can happen where a strain lets an open shell's orbitals or spins settle into another state, or where the crystal is near an instability."}, {"methods": ["Christoffel's equation for sound, on r²SCAN in our DFT code"], "why": "It ran, and gave no value of this that we count. Its report says: Sound, from the elastic constants by our DFT code's r²SCAN: not settled. A strained cell lies 1.4 meV per atom lower than it would if its stress were linear in the strain, so the stresses give no reliable elastic constants. That can happen where a strain lets an open shell's orbitals or spins settle into another state, or where the crystal is near an instability."}, {"methods": ["Christoffel's equation for sound, on RPBE in our DFT code"], "why": "It ran, and gave no value of this that we count. Its report says: Sound, from the elastic constants by our DFT code's RPBE: not settled. A strained cell lies 0.8 meV per atom lower than it would if its stress were linear in the strain, so the stresses give no reliable elastic constants. That can happen where a strain lets an open shell's orbitals or spins settle into another state, or where the crystal is near an instability."}, {"methods": ["Christoffel's equation for sound, on r²SCAN+rVV10 in our DFT code"], "why": "It ran, and gave no value of this that we count. Its report says: Sound, from the elastic constants by our DFT code's r²SCAN+rVV10: not settled. A strained cell lies 1.2 meV per atom lower than it would if its stress were linear in the strain, so the stresses give no reliable elastic constants. That can happen where a strain lets an open shell's orbitals or spins settle into another state, or where the crystal is near an instability."}, {"methods": ["Christoffel's equation for sound, on r²SCAN+D3 in our DFT code"], "why": "It ran, and gave no value of this that we count. Its report says: Sound, from the elastic constants by our DFT code's r²SCAN+D3: not settled. A strained cell lies 1.2 meV per atom lower than it would if its stress were linear in the strain, so the stresses give no reliable elastic constants. That can happen where a strain lets an open shell's orbitals or spins settle into another state, or where the crystal is near an instability."}, {"methods": ["Christoffel's equation for sound, on r²SCAN+D4 in our DFT code"], "why": "It ran, and gave no value of this that we count. Its report says: Sound, from the elastic constants by our DFT code's r²SCAN+D4: not settled. A strained cell lies 1.3 meV per atom lower than it would if its stress were linear in the strain, so the stresses give no reliable elastic constants. That can happen where a strain lets an open shell's orbitals or spins settle into another state, or where the crystal is near an instability."}, {"methods": ["Christoffel's equation for sound, on AM05 in VASP"], "why": "It ran, and gave no value of this that we count. Its report says: Sound, from the elastic constants by VASP's AM05: not settled, since a strained cell's calculation failed."}, {"methods": ["Christoffel's equation for sound, on BEEF-vdW in VASP"], "why": "It ran, and gave no value of this that we count. Its report says: Sound, from the elastic constants by VASP's BEEF-vdW: not settled. A strained cell lies 0.9 meV per atom lower than it would if its stress were linear in the strain, so the stresses give no reliable elastic constants. That can happen where a strain lets an open shell's orbitals or spins settle into another state, or where the crystal is near an instability."}, {"methods": ["Christoffel's equation for sound, on LAK in VASP"], "why": "It ran, and gave no value of this that we count. Its report says: Sound, from the elastic constants by VASP's LAK: not settled. A strained cell lies 1.8 meV per atom lower than it would if its stress were linear in the strain, so the stresses give no reliable elastic constants. That can happen where a strain lets an open shell's orbitals or spins settle into another state, or where the crystal is near an instability."}, {"methods": ["Christoffel's equation for sound, on r²SCAN in VASP"], "why": "It ran, and gave no value of this that we count. Its report says: Sound, from the elastic constants by VASP's r²SCAN: not settled. A strained cell lies 1.5 meV per atom lower than it would if its stress were linear in the strain, so the stresses give no reliable elastic constants. That can happen where a strain lets an open shell's orbitals or spins settle into another state, or where the crystal is near an instability."}, {"methods": ["Christoffel's equation for sound, on PBE+U in our DFT code"], "why": "It ran, and gave no value of this that we count. Its report says: Sound, from the elastic constants by our DFT code's PBE+U: not settled, since a strained cell's calculation failed."}, {"methods": ["Christoffel's equation for sound, on SCAN in VASP"], "why": "It ran, and gave no value of this that we count. Its report says: Sound, from the elastic constants by VASP's SCAN: not settled. A strained cell lies 2.4 meV per atom lower than it would if its stress were linear in the strain, so the stresses give no reliable elastic constants. That can happen where a strain lets an open shell's orbitals or spins settle into another state, or where the crystal is near an instability."}, {"methods": ["Christoffel's equation for sound, on MS2 in VASP"], "why": "It ran, and gave no value of this that we count. Its report says: Sound, from the elastic constants by VASP's MS2: not settled, since a strained cell's calculation failed."}]}